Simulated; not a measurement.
{"formula": "Cu3PSe4", "space_group": "I-42m", "property": "point defect", "of": {"defect": "F on Se's site"}, "method": {"name": "r²SCAN supercell at one k-point, searched from several starting structures in PBEsol, corrected for its size, and set against HSE06's band edges", "program": "VASP 6.6.1, with our DFT code for the band edges and the permittivity, and pydefect 0.10.1 for the correction"}, "notes": ["F₂ is taken as no richer than at 1000 K and 1 bar, and all else is at 0 K.", "Only the nearest neighbours are listed, so longer bonds may be left out.", "The remaining notes are on the crystal's structure and ground state.", "r²SCAN puts Cu's and Ag's filled d levels too high, so such a compound's gap is typically 0.6 to 1.1 eV too narrow, and can close."], "caution": "Some of these results are doubtful; see the notes after them.", "values": {"host_band_gap_eV": 0.95, "stable_charges": null, "transition_levels": [{"charges": "0/-1", "above_valence_band_eV": null, "below_conduction_band_eV": null}], "formation_energy_with_fermi_level_at_valence_band_top_eV": {"0": null, "-1": 1.95}, "formation_energy_with_fermi_level_in_mid_gap_eV": null, "growth_for_these_energies": {"favours_the_defect": "most", "chemical_potentials_from_elements_at_0_K_eV": {"F": -3.32, "Se": -0.23}, "in_equilibrium_with": ["solid CuSe from our own calculations", "solid CuP₂ from the Materials Project", "solid PF₅ from the Materials Project"]}}, "structure": {"cell": {"a": 5.497, "c": 10.826}, "sites": [["Cu", "2a", 0, 0, 0], ["Cu", "4d", 0, 0.5, 0.25], ["P", "2b", 0, 0, 0.5], ["Se", "8i", 0.239, 0.239, 0.3767]], "relaxed_in": "r²SCAN", "starting_structure": "a calculated one from the Open Quantum Materials Database"}, "ground_state": {"method": "r²SCAN", "program": "our DFT code", "energy_above_hull_meV_per_atom": 0, "magnetic_order": "none"}, "notes_on_the_results": {"notes": ["Charges from +1 to −1 were calculated, in a supercell of 48 atoms whose images lie 10.2 Å apart. There, at one mean-value k-point, away from Γ, VASP relaxed ten defect structures with PBEsol, and then, with r²SCAN, the best at each charge that the defect held. A relaxation stops, often at its first step in the second functional, once it is predicted to gain under 4 meV more in the first or 8 meV in the second, and that gain is counted. One that runs out of steps may have up to 50 meV left. The size correction (after Kumagai and Oba) uses a static permittivity of 14.1 to 14.2 by axis, from our DFT code's perturbation theory with r²SCAN. That functional gives this crystal a direct gap of only 0.28 eV, so the permittivity is a rough one, from a coarse k-mesh that avoids the points of high symmetry.", "Aligned by the mean electrostatic potential, HSE06's valence-band top lies 0.54 eV below r²SCAN's, and its conduction-band bottom 0.13 eV above r²SCAN's, whose gap is 0.28 eV with the supercell's settings. Unless it is said below, a deep level stays put while those edges move, so its depth changes by that edge's shift.", "At a charge of −1, it has 3 Cu at 2.08 to 2.13 Å, where Se had 1 P at 2.29 Å and 3 Cu at 2.38 to 2.43 Å (of which 1 P is now 2.96 Å away), and lies 0.8 Å off the site.", "By a count of its electrons it could be a donor, but no run at a positive charge gave a state that is counted. r²SCAN's valence band lies above HSE06's, and may cover a donor level. So any level near that band may be wrong, and a positive charge may be stable. The hole at a charge of 0 may then be deep, so that charge's energy and levels aren't settled. That charge may be the lowest in mid-gap, so the energy there isn't settled.", "These numbers aren't settled, and are only for information. The charges that came out stable are 0 and −1. With the Fermi level at the valence-band top, the formation energy came out at 1.92 eV at a charge of 0. Counted from the valence-band top, the runs put the level (0/−1) at 0.03 eV. In mid-gap the formation energy came out at 1.47 eV.", "Another form of this crystal is 4 meV per atom lower, so this one may be unstable to a distortion that this supercell can't hold."], "on_the_method": {"known_error": "Twenty donors' levels were 0.15 eV from measured ones on average, but the seven deeper than 0.1 eV were 0.4 off and the worst 1.4; formation energies were 0.5 eV off for Schottky and Frenkel pairs, nearly all in halides, and a like calculation of neutral oxygen vacancies was 0.8 eV off."}}, "run_times": {"this_property": ["Our DFT code, r²SCAN single point (8 atoms, 75 k-points): 7 s on 4 vCPUs (AMD EPYC).", "Our DFT code, HSE06 single point with band energies (8 atoms, 5×5×5 k-mesh, bands at 3 k-points): 78 s on 16 vCPUs (AMD EPYC).", "Our DFT code, HSE06 single point (8 atoms, 5×5×5 k-mesh): 36 s on 16 vCPUs (AMD EPYC).", "Our DFT code, r²SCAN single point with band energies (8 atoms, 147 k-points, bands at 4 k-points): 11 s on 4 vCPUs (AMD EPYC).", "Our DFT code, r²SCAN DFPT permittivity and Born charges with their ground state (8 atoms, 75 k-points): 13 min on 4 vCPUs (AMD EPYC).", "Our DFT code, r²SCAN DFPT Γ-point phonons with their ground state (8 atoms, 75 k-points): 15 min on 16 vCPUs (AMD EPYC).", "pydefect, finite-size charge corrections, 9 runs: 2 s each on 4 vCPUs (Intel Xeon), summing to 18 s.", "Its runs, timed or not, include those on the perfect crystal, and any on an element, but not those behind its hull of competing phases."]}}